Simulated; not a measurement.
{"formula": "InSiS3", "space_group": "P-31m", "property": "effective masses", "method": {"name": "r²SCAN+rVV10 without spin–orbit coupling or phonons, as the bare bands' conductivity masses, averaged over each edge's carriers at 300 K", "program": "The DFT code and BoltzTraP2 26.3.1", "known_error": "In our tests against HSE06 with spin–orbit coupling, r²SCAN's mean masses were 8% off for the electrons of 12 semiconductors and 13% off for the holes of nine, which were mostly too light."}, "notes": ["A carrier's mass is the harmonic mean over directions.", "The distance to the next band is the least at one k-point, among the states within 0.1 eV of the edge.", "Coordinates of k are in the reciprocal axes of the conventional cell.", "The remaining notes are on the crystal's structure and ground state.", "The gap in r²SCAN+rVV10 is typically 20 to 30% too narrow, by our tests."], "values": {"electron_mass_mₑ": 0.24, "electron_masses_by_direction_mₑ": {"in the ab plane": 0.23, "along c": 0.25}, "electron_density_of_states_mass_mₑ": 0.23, "effective_density_of_conduction_states_at_300_K_per_cm3": 2.8e+18, "conduction_bottom_at": "Γ", "distance_to_the_next_conduction_band_eV": 0.73, "hole_mass_mₑ": 1.3, "hole_masses_by_direction_mₑ": {"in the ab plane": 2.4, "along c": 0.65}, "hole_density_of_states_mass_mₑ": 3.7, "effective_density_of_valence_states_at_300_K_per_cm3": 1.8e+20, "valence_top_at": "near k = (0.36, 0.27, 0.18)", "distance_to_the_next_valence_band_eV": 0.29}, "structure": {"cell": {"a": 6.209, "c": 6.546}, "sites": [["In", "2c", "1/3", "2/3", 0], ["Si", "2e", 0, 0, 0.1721], ["S", "6k", 0.3324, 0, 0.2568]], "relaxed_in": "r²SCAN+rVV10", "starting_structure": "a calculated one from the Alexandria database"}, "ground_state": {"method": "r²SCAN+rVV10", "program": "dft", "energy_above_hull_meV_per_atom": 0, "magnetic_order": "none"}, "run_times": {"this_property": ["r²SCAN+rVV10 single point with band energies, 3 runs (10 atoms, 4×4×4 k-mesh): from 8 s (bands at 1 k-point) to 13 s (bands at 44 k-points) on 4 vCPUs (AMD EPYC), summing to 31 s.", "r²SCAN+rVV10 single point with band energies, 4 runs (10 atoms, 4×4×4 k-mesh): from 10 s (bands at 216 k-points) to 15 s (bands at 320 k-points) on 16 vCPUs (Intel Xeon), summing to 47 s.", "BoltzTraP2, band interpolation and Boltzmann transport (10 atoms, 3 bands, 489 irreducible k-points): 26 s on 4 vCPUs (Intel Xeon).", "Together these used 16 vCPU-minutes."]}}